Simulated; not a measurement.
{"formula": "PtCrRhO6", "space_group": "P-31c", "property": "magnetic ground state among collinear orders", "method": {"name": "r²SCAN", "program": "dft", "known_error": "On oxides and halides that come out as metals without a U in our tests, it told rightly whether a magnet has a net moment or is an antiferromagnet in 25 of 44, and gave moments to 32 of 38 that have no magnetic order. Its competing phases and elements may have used any of our builds. Put on one zero, their energies agreed within 0.13 meV per atom in nine of ten, but about one magnetic run in fifty ended in another state."}, "notes": ["The moments are spins alone, and a site's is that within a sphere whose radius is about 0.4 of its atom's shortest bond. That holds only a third to three quarters of a 4d or 5d ion's spin.", "The values with spin–orbit coupling rest on a further run, with no atom moved and the spins started along c. All the others leave it out.", "The polarisation is averaged over about 0.1 eV.", "Without a U, r²SCAN can turn an insulating oxide or halide with moments into a metal.", "The magnetic orders were compared without spin–orbit coupling, which is strong on Rh, and can change which is lowest.", "r²SCAN can give a metal moments that are too large, or that the real one lacks, and can choose the wrong order."], "caution": "Some of these results are doubtful; see the notes after them.", "values": {"magnetic_order": "ferrimagnetic", "kind_of_order_is_decided_in_this_method": true, "net_moment_μB_per_formula_unit": 1.0, "magnetisation_T": 0.13, "site_moments_μB": {"Pt": -0.06, "Cr": 1.87, "Rh": -0.38, "O": -0.12}, "spin_polarisation_at_fermi_level_percent": 100, "whole_band_gap_of_the_insulating_spin_eV": 1.33, "with_spin_orbit": {"sizes_of_spin_moments_μB": {"Cr": 1.87, "Rh": 0.36}, "net_spin_moment_μB_per_formula_unit": 1.04}, "without_it_on_the_same_k_points": {"sizes_of_spin_moments_μB": {"Cr": 1.87, "Rh": 0.38}, "net_spin_moment_μB_per_formula_unit": 1.0}, "list_of_orders": [{"order": "parallel spins on Cr with Rh opposed", "energy_meV_per_magnetic_atom": 0}, {"order": "spins opposed in 1/3 of the Cr–Cr pairs at 4.96 Å and 2/3 at 5.12 Å", "energy_meV_per_magnetic_atom": 97}, {"order": "spins opposed in 2/3 of the Cr–Cr pairs at 4.96 Å and 2/3 at 5.12 Å (0.2 μB on Rh)", "energy_meV_per_magnetic_atom": 98}, {"order": "spins opposed in none of the Cr–Cr pairs at 4.96 Å and all at 5.12 Å", "energy_meV_per_magnetic_atom": 125}]}, "structure": {"cell": {"a": 4.96, "c": 8.477}, "sites": [["Pt", "2c", "1/3", "2/3", 0.25], ["Cr", "2d", "2/3", "1/3", 0.25], ["Rh", "2b", 0, 0, 0], ["O", "12i", 0.0134, 0.3468, 0.6256]], "relaxed_in": "r²SCAN", "starting_structure": "a calculated one from the Alexandria database"}, "ground_state": {"method": "r²SCAN", "program": "dft", "energy_above_hull_meV_per_atom": 85}, "notes_on_the_results": {"notes": ["By their coarse meshes of k-points, the list's energies can be several meV off.", "This is the lowest state found from 24 collinear starts. The list's distances and energies, per Cr, are from rougher runs with fewer k-points, on the structure relaxed from parallel spins. With the two compared states relaxed and with the full k-points, the best other state whose large spins aren't parallel (spins opposed in 2/3 of the pairs at 4.96 Å and 2/3 at 5.12 Å) lies 95 meV per Cr higher. The list leaves out further states, from +134 up.", "It is a half-metal, with its gap in the minority spin."]}}